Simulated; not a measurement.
{"formula": "SrCa2Pd2Pt7", "space_group": "R-3m", "property": "electric field gradients and quadrupole couplings", "method": {"name": "r²SCAN", "program": "our DFT code", "known_error": "These runs use's own PAW data, which differ from the ground state's."}, "notes": ["The gradients are for atoms at rest. Vzz is the tensor's principal value of largest size. A coupling is the size of eQVzz/h, for the isotope's tabulated quadrupole moment Q (Stone, IAEA, INDC(NDS)-0833, 2021). A site's number counts its element's sites in the structure's order.", "Spin–orbit coupling is left out, which can move the gradients at and beside Pt. In our tests it moved some heavy elements' by next to nothing, and Bi's in Bi₂Se₃ by over half."], "caution": "Some of these results are doubtful; see the notes after them.", "values": {"sites": {"Sr": {"Vzz_1e21_V_per_m2": 5.38, "asymmetry": 0.0, "isotope": "87Sr", "quadrupole_coupling_size_MHz": 39.7, "highest_NQR_line_MHz": 6.61}, "Ca": {"Vzz_1e21_V_per_m2": 0.34, "asymmetry": 0.0, "isotope": "43Ca", "quadrupole_coupling_size_MHz": 0.336, "highest_NQR_line_MHz": 0.072}, "Pd": {"Vzz_1e21_V_per_m2": -6.65, "asymmetry": 0.0, "isotope": "105Pd", "quadrupole_coupling_size_MHz": 106, "highest_NQR_line_MHz": 31.9}, "Pt1": {"Vzz_1e21_V_per_m2": -20.4, "asymmetry": 0.0, "Vzz_axis": "along c"}, "Pt2": {"Vzz_1e21_V_per_m2": -20.1, "asymmetry": 0.54, "Vzz_axis": "at 41° to its shortest bond (to Pt)"}}}, "structure": {"cell": {"a": 5.396, "c": 26.492}, "sites": [["Sr", "3a", 0, 0, 0], ["Ca", "6c", 0, 0, 0.1414], ["Pd", "6c", 0, 0, 0.332], ["Pt", "3b", 0, 0, 0.5], ["Pt", "18h", 0.1651, 0.8349, 0.248]], "relaxed_in": "r²SCAN", "starting_structure": "a calculated one from the Open Quantum Materials Database"}, "ground_state": {"method": "r²SCAN", "program": "our DFT code", "energy_above_hull_meV_per_atom": 0, "magnetic_order": "none"}, "repeats": [{"of": "a calculation of field gradients", "report": ["Electric field gradients at Pt, by VASP in r²SCAN, for the crystal at rest. Vzz is the tensor's principal value of largest size, in 10²¹ V/m², and η its asymmetry. Every atom is held where it was in our DFT code's calculation of the field gradients.", "Pt1: Vzz = −32.3 along c and η = 0.", "Pt2: Vzz = −30.6 at 40° to its shortest bond (to Pt) and η = 0.44.", "Of these sites Pt1 counts, since its gradient is the largest.", "Vzz at other sites: Sr +5.76, Ca +0.33, Pd −7.39.", "Spin–orbit coupling is left out, which can move the gradients at and beside Pt.", "The number of sites follows from the structure, which the repeat holds, so it isn't checked.", "In our repeats of about 150 crystals, VASP's gradients of over 10²¹ V/m² at Os to Hg differed in size from those of our DFT code by a median 19%, and were the larger four times in five."]}], "notes_on_the_results": {"notes": ["By Löwdin's projections in our DFT code, Pt1's d orbitals hold 8.95 electrons, and dxy + dx²−y² − (dxz + dyz)/2 − dz² is +0.24, with z along the axis of Vzz; Pt2's d orbitals hold 9.01 electrons, and dxy + dx²−y² − (dxz + dyz)/2 − dz² is +0.20, with z along the axis of Vzz. These counts move charge from anions to cations, so they compare only between sites with like neighbours, and to about 0.03 electron. A positive imbalance makes Vzz more positive, but uneven p orbitals, which aren't counted, often outweigh it.", "The gradient at Pd, Pt1 and Pt2 is what is left of large parts that cancel. In our repeats of gradients over 0.3 × 10²¹ V/m² that passed our other checks, our DFT code's and VASP's sizes differed by over a quarter at 3 of 36 sites of Pd.", "At Sr, Ca and Pd, a coarser mesh of k-points may change the gradient by up to a quarter, or by 0.04 × 10²¹ V/m² where it is small.", "We haven't compared a gradient at Pt1 and Pt2 with measurement, so the known error doesn't cover it."]}, "run_times": {"this_property": ["Our DFT code, r²SCAN single point with electric field gradients (12 atoms, 864 k-points): 53 s on 4 vCPUs (Intel Xeon).", "Our DFT code, r²SCAN single point with electric field gradients on a coarser k-mesh as a check (12 atoms, 500 k-points): 20 s on 4 vCPUs (Intel Xeon).", "Our DFT code, r²SCAN single point (12 atoms, 500 k-points): 43 s on 4 vCPUs (AMD EPYC).", "Together these used 7.7 vCPU-minutes."]}}